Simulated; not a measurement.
{"formula": "Cs2Mn(SeO4)2·6H2O", "space_group": "P2_1/c", "property": "effective masses", "method": {"name": "r²SCAN+U without spin–orbit coupling or phonons, as the bare bands' conductivity masses, averaged over each edge's carriers at 300 K", "program": "The DFT code and BoltzTraP2 26.3.1"}, "notes": ["A carrier's mass is the harmonic mean over directions.", "The distance to the next band is the least at one k-point, among the states within 0.1 eV of the edge.", "A density-of-states mass is that of one band with both spins which would hold as many carriers.", "The moments are held in their order, which a real crystal may have lost at 300 K. Another order, even of nearly the same energy, can halve or double a heavy mass.", "Values are capped at 50 mₑ. A heavier mass is only rough, and the interpolation's noise can make it far too light.", "These masses can depend strongly on the U, and with the same U two codes differed by a quarter in one of our tests. Real carriers in such a crystal may hop as small polarons, which are left out.", "Coordinates of k are in the reciprocal axes of the conventional cell.", "The remaining notes are on the crystal's structure and ground state.", "In our tests on oxides of divalent Mn or Ni, the gap in r²SCAN with a U was mostly too narrow, by up to 1.8 eV.", "r²SCAN+U can choose the wrong magnetic order, or give one to a crystal that really has none."], "caution": "Some of these results are doubtful; see the notes after them.", "values": {"electron_mass_mₑ": 0.6, "electron_masses_by_direction_mₑ": {"at 2° from [10−1]": 0.58, "at 24° from [101]": 0.6, "along b": 0.62}, "electron_density_of_states_mass_mₑ": 0.39, "effective_density_of_conduction_states_at_300_K_per_cm3": 6.2e+18, "conduction_bottom_at": "Γ", "distance_to_the_next_conduction_band_of_its_spin_eV": 0.53, "distance_to_the_conduction_bottom_of_the_other_spin_eV": 0.06, "hole_mass_mₑ": "over 50", "hole_masses_by_direction_mₑ": {"at 10° from a": 28, "at 10° from the normal to the ab plane": "over 50", "along b": "over 50"}, "hole_density_of_states_mass_mₑ": 11, "effective_density_of_valence_states_at_300_K_per_cm3": 8.8e+20, "valence_top_at": "zone-boundary point k = (0.5, 0, 0)", "distance_to_the_next_valence_band_of_its_spin_eV": 0.0, "distance_to_the_valence_top_of_the_other_spin_eV": 1.67}, "structure": {"cell": {"a": 6.503, "b": 13.135, "c": 9.563, "beta": 106.27}, "sites": [["Cs", "4e", 0.3517, 0.1476, 0.6358], ["Mn", "2a", 0, 0, 0], ["H", "4e", 0.0141, 0.6837, 0.6546], ["H", "4e", 0.0753, 0.5983, 0.7743], ["H", "4e", 0.0956, 0.1299, 0.2397], ["H", "4e", 0.3176, 0.0979, 0.2121], ["H", "4e", 0.342, 0.5626, 0.4033], ["H", "4e", 0.3207, 0.6399, 0.5215], ["Se", "4e", 0.2597, 0.6431, 0.1002], ["O", "4e", 0.0074, 0.1113, 0.8273], ["O", "4e", 0.0402, 0.6844, 0.1372], ["O", "4e", 0.1656, 0.1123, 0.1647], ["O", "4e", 0.1997, 0.5711, 0.9538], ["O", "4e", 0.299, 0.5677, 0.4935], ["O", "4e", 0.4052, 0.5747, 0.2378], ["O", "4e", 0.4056, 0.7409, 0.0776]], "relaxed_in": "r²SCAN+U (U = 1.7 eV on Mn)", "starting_structure": "a measured one from the Crystallography Open Database"}, "ground_state": {"method": "r²SCAN+U", "program": "dft", "energy_above_hull_meV_per_atom": 0, "magnetic_order": "ferromagnetic", "kind_of_order_is_decided_in_this_method": false}, "notes_on_the_results": {"notes": ["Holes, whose edge lies at the zone-boundary point k = (0.5, 0, 0): 28.3 mₑ at 10° from a, 77 at 10° from the normal to the ab plane and 210 along b, with a harmonic mean of 56. Their density-of-states mass, that of one band with both spins which would hold as many carriers as all their valleys do, is 10.7 mₑ. At the edge's own wavevector, the next band of its spin lies 0.01 eV lower. Among the states within 0.1 eV of the edge, that vertical distance falls to zero. The other spin's edge lies about 1.67 eV lower.", "The remaining notes are on the crystal's structure and ground state.", "The magnetic order is undecided, since the lowest states are too close to rank with confidence."], "on_the_method": {"known_error": "We have no test on magnets or on bands as narrow as its holes', whose masses depend strongly on the functional and the U, and whose real carriers often hop as small polarons."}}, "run_times": {"this_property": ["r²SCAN+U single point with band energies, 6 runs (62 atoms, 48 k-points, spin-polarised): from 79 s (bands at 32 k-points) to 4.5 min (bands at 320 k-points) on 16 vCPUs (AMD EPYC), summing to 16 min.", "BoltzTraP2, band interpolation and Boltzmann transport (62 atoms, 8 bands, 337 irreducible k-points): 12 s on 4 vCPUs (AMD EPYC).", "Together these used 4.4 vCPU-hours."]}}